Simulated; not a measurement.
{"formula": "Ba2Cd2Sb3", "space_group": "C2/m", "property": "effective masses", "method": {"name": "r²SCAN+rVV10 without spin–orbit coupling or phonons, as the bare bands' conductivity masses, averaged over each edge's carriers at 300 K", "program": "The DFT code and BoltzTraP2 26.3.1"}, "notes": ["A carrier's mass is the harmonic mean over directions.", "The distance to the next band is the least at one k-point, among the states within 0.1 eV of the edge.", "Spin–orbit coupling on its heavy atoms can change the masses markedly.", "Coordinates of k are in the reciprocal axes of the conventional cell."], "caution": "Some of these results are doubtful; see the notes after them.", "values": {"electron_mass_mₑ": 0.25, "electron_masses_by_direction_mₑ": {"along b": 0.16, "at 15° from c": 0.19, "at 15° from the normal to the bc plane": 3.2}, "electron_density_of_states_mass_mₑ": 0.51, "effective_density_of_conduction_states_at_300_K_per_cm3": 9.1e+18, "conduction_bottom_at": "zone-boundary point k = (1, 0, 0)", "distance_to_the_next_conduction_band_eV": 0.27, "hole_mass_mₑ": 0.33, "hole_masses_by_direction_mₑ": {"along b": 0.15, "at 10° from the normal to the ab plane": 0.49, "at 10° from a": 2.9}, "hole_density_of_states_mass_mₑ": 0.81, "effective_density_of_valence_states_at_300_K_per_cm3": 1.8e+19, "valence_top_at": "near k = (0.41, 0, 0.19)", "distance_to_the_next_valence_band_eV": 0.3}, "structure": {"cell": {"a": 18.131, "b": 4.846, "c": 13.45, "beta": 126.84}, "sites": [["Ba", "4i", 0.1018, 0, 0.4439], ["Ba", "4i", 0.2359, 0, 0.8372], ["Cd", "4i", 0.0908, 0, 0.1529], ["Cd", "4i", 0.4581, 0, 0.1897], ["Sb", "4i", 0.1126, 0, 0.9572], ["Sb", "4i", 0.3454, 0, 0.6971], ["Sb", "4i", 0.4193, 0, 0.375]], "relaxed_in": "r²SCAN+rVV10", "starting_structure": "a measured one from the Crystallography Open Database"}, "ground_state": {"method": "r²SCAN+rVV10", "program": "dft", "energy_above_hull_meV_per_atom": 0, "magnetic_order": "none"}, "notes_on_the_results": {"notes": ["The gap of these bands, 0.24 eV, is well under HSE06's with spin–orbit coupling, 0.42, so a light band's mass is probably too light.", "The remaining notes are on the crystal's structure and ground state.", "In r²SCAN+rVV10, a gap as narrow as this crystal's is often half the real one, or less."], "on_the_method": {"known_error": "These bands' gap is far from HSE06's, which our tests don't cover, and a light band's mass can then be off by a factor of two or more."}}, "run_times": {"this_property": ["r²SCAN+rVV10 single point with band energies, 6 runs (14 atoms, 60 k-points): from 13 s (bands at 36 k-points) to 60 s (bands at 320 k-points) on 16 vCPUs (AMD EPYC), summing to 3.6 min.", "BoltzTraP2, band interpolation and Boltzmann transport (14 atoms, 4 bands, 633 irreducible k-points): 15 s on 4 vCPUs (Intel Xeon).", "Together these used 58 vCPU-minutes."]}}